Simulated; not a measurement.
{"formula": "SrCaSn", "space_group": "P2_1/m", "property": "refractive index and optical absorption", "method": {"name": "r²SCAN by independent particles, moved to HSE06's gap, without excitons, local fields, phonons or spin–orbit coupling", "program": "dft", "known_error": "In our tests on 54 crystals with direct gaps over 1.2 eV, it missed the refractive index measured below the gap by 3% on average, while Abbe numbers were about a quarter too high, and absorption near the edge was often only half the measured."}, "caution": "Some of these results are doubtful; see the notes after them.", "structure": {"cell": {"a": 8.469, "b": 5.111, "c": 14.645, "beta": 89.95}, "sites": [["Sr", "2e", 0.0098, 0.25, 0.2042], ["Sr", "2e", 0.524, 0.25, 0.1215], ["Sr", "2e", 0.6435, 0.25, 0.4134], ["Ca", "2e", 0.0161, 0.25, 0.5912], ["Ca", "2e", 0.1521, 0.25, 0.9567], ["Ca", "2e", 0.6451, 0.25, 0.7125], ["Sn", "2e", 0.2288, 0.25, 0.4079], ["Sn", "2e", 0.2747, 0.25, 0.7476], ["Sn", "2e", 0.7668, 0.25, 0.9236]], "relaxed_in": "r²SCAN", "starting_structure": "a calculated one from the Alexandria database"}, "values": {"refractive_index_at_long_wavelengths": 3.68, "electronic_permittivity": 13.5, "refractive_index_at_589_nm": 4.31, "refractive_index_at_589_nm_by_polarisation": {"at 43° from a": 4.4, "along b": 3.78, "at 43° from c": 4.7}, "birefringence_at_long_wavelengths": 0.087, "birefringence_at_589_nm": 0.923, "abbe_number": null, "onset_of_direct_absorption_at_1_per_μm_eV": 0.73, "onset_above_band_gap_eV": 0.03, "onset_of_direct_absorption_at_10_per_μm_eV": 1.49, "direct_absorption_at_589_nm_per_μm": 61, "efficiency_of_an_ideal_solar_cell_0.5_μm_thick_by_direct_absorption_percent": 22.5}, "ground_state": {"method": "r²SCAN", "program": "dft", "energy_above_hull_meV_per_atom": 19, "magnetic_order": "none"}, "notes_on_the_results": {"notes": ["Every transition is moved up by 0.17 eV, which makes the least direct gap 0.71 eV, as in HSE06. That is also its band gap, to within 0.02 eV.", "The transition across r²SCAN's least direct gap, at Γ, is allowed: its Kane energy 2|p|²/m is 1.73 eV, as a mean over polarisations.", "Some polarisation reaches 1 per μm at 0.71 eV, and at 1.33 eV all of them do, a spread of 0.62 eV. The first polarisation lies along b and the last at 17° from c, 90° apart.", "Up to 8 eV, the mean ε₂, smoothed by 0.1 eV, has a peak of 23 at 2.1 eV.", "Light of 589 nm lies above the direct gap, so the index there is the real part of a complex one, which we haven't tested and which can change fast with the wavelength. The mean index doesn't rise from 656 nm to 486, where it is 4.89 and 2.95, so it has no Abbe number.", "Sunlight (AM1.5G) offers 60.5 mA/cm² above the band gap of 0.70 eV, of which a film 500 nm thick on a mirror, with no reflection at its front, absorbs 57.3. With only the radiative loss of a perfect absorber with that gap, a film's efficiency would be 22.5%.", "Spin–orbit coupling, which is left out, narrows the least direct gap by 0.08 eV, and may move the onsets by as much.", "The onsets share the error of HSE06's gap. In our tests on 27 semiconductors to which it gave under 1 eV, HSE06 missed the measured gap by 0.2 eV on average.", "The remaining notes are on the crystal's structure and ground state.", "The crystal lies 19 meV per atom above another structure of this formula, a measured one (COD 1528699) in space group Pnma.", "At its size, the gap in r²SCAN is typically 20 to 40% too narrow, by our tests, and can be under half the real one."]}, "run_times": {"this_property": ["HSE06 single point with band energies (18 atoms, 30 k-points, bands at 6 k-points): 37 s on 32 vCPUs (AMD EPYC).", "r²SCAN single point with independent-particle optics (18 atoms, 60 k-points, 30-point k-mesh for the optics, 270 bands, k·p interpolation between the k-points): 54 s on 16 vCPUs (AMD EPYC).", "r²SCAN single point with independent-particle optics (18 atoms, 60 k-points, 1 k-point for the optics, 91 empty bands): 26 s on 16 vCPUs (AMD EPYC).", "Together these used 41 vCPU-minutes."]}}